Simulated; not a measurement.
{"formula": "V2NiB2", "space_group": "P4/mbm", "property": "electric field gradients and quadrupole couplings", "method": {"name": "r²SCAN", "program": "our DFT code", "known_error": "In our tests on 74 crystals, 83 quadrupole couplings of various elements lay typically 10% from the measured ones, and within 25% four times in five, though small ones can be far off."}, "notes": ["The gradients are for atoms at rest. Vzz is the tensor's principal value of largest size. A coupling is the size of eQVzz/h, for the isotope's tabulated quadrupole moment Q (Stone, IAEA, INDC(NDS)-0833, 2021).", "The gradient at Ni is less sure than the known error says. In our repeats of gradients over 0.3 × 10²¹ V/m² that passed our other checks, our DFT code's and VASP's sizes differed by over a quarter at 17 of 48 sites of Ni and 12 of 44 of Ir, against 4% of all others."], "caution": "Some of these results are doubtful; see the notes after them.", "structure": {"cell": {"a": 5.438, "c": 3.131}, "sites": [["V", "4g", 0.1769, 0.6769, 0], ["Ni", "2b", 0, 0, 0.5], ["B", "4h", 0.3858, 0.8858, 0.5]], "relaxed_in": "r²SCAN", "starting_structure": "a calculated one from the Alexandria database"}, "values": {"sites": {"V": {"Vzz_1e21_V_per_m2": 2.14, "asymmetry": 0.75, "isotope": "51V", "quadrupole_coupling_size_MHz": 2.69, "highest_NQR_line_MHz": 0.542}, "Ni": {"Vzz_1e21_V_per_m2": -1.81, "asymmetry": 0.0, "isotope": "61Ni", "quadrupole_coupling_size_MHz": 7.09, "highest_NQR_line_MHz": 3.54}, "B": {"Vzz_1e21_V_per_m2": 0.19, "asymmetry": 0.65, "Vzz_axis": "at right angles to c", "isotope": "11B", "quadrupole_coupling_size_MHz": 0.19, "highest_NQR_line_MHz": 0.102}}}, "ground_state": {"method": "r²SCAN", "program": "our DFT code", "energy_above_hull_meV_per_atom": 87, "magnetic_order": "none"}, "notes_on_the_results": {"notes": ["By Löwdin's projections, B's p orbital along the axis of Vzz holds 0.97 electrons, and the two across it 0.93 each on average. These counts move charge from anions to cations, so they compare only between sites with like neighbours, and to about 0.03 electron. In our tests an imbalance of under 0.2 electron followed the gradient poorly.", "At V and Ni, a coarser mesh of k-points may change the gradient by up to a quarter, or by 0.04 × 10²¹ V/m² where it is small."]}, "run_times": {"this_property": ["Our DFT code, r²SCAN single point with electric field gradients (10 atoms, 4,114 k-points): 8 s on 16 vCPUs (AMD EPYC).", "Our DFT code, r²SCAN single point with electric field gradients (10 atoms, 1,960 k-points): 42 s on 4 vCPUs (Intel Xeon).", "Our DFT code, r²SCAN single point (10 atoms, 980 k-points): 33 s on 4 vCPUs (Intel Xeon).", "Together these used 7.1 vCPU-minutes."]}}